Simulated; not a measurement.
{"formula": "C14H22Cd2N6O12", "space_group": "P-1", "property": "effective masses", "method": {"name": "r²SCAN+rVV10 without spin–orbit coupling or phonons, as the bare bands' conductivity masses, averaged over each edge's carriers at 300 K", "program": "The DFT code and BoltzTraP2 26.3.1"}, "notes": ["A carrier's mass is the harmonic mean over directions.", "The distance to the next band is the least at one k-point, among the states within 0.1 eV of the edge.", "A density-of-states mass gives the effective density of states at 300 K, and can lie under the conductivity mass where a band isn't parabolic.", "Values are capped at 50 mₑ. A heavier mass is only rough, and the interpolation's noise can make it far too light.", "Coordinates of k are in the reciprocal axes of the conventional cell.", "The remaining notes are on the crystal's structure and ground state.", "The gap in r²SCAN+rVV10 is typically 20 to 30% too narrow, by our tests."], "caution": "Some of these results are doubtful; see the notes after them.", "values": {"electron_mass_mₑ": 29, "electron_masses_by_direction_mₑ": {"at 6° from b": 13, "at 5° from the normal to the bc plane": 47, "at 6° from the normal to the ab plane": "over 50"}, "electron_mass_within_layers_mₑ": 23, "electron_density_of_states_mass_mₑ": 13, "effective_density_of_conduction_states_at_300_K_per_cm3": 1.1e+21, "conduction_bottom_at": "zone-boundary point k = (0, 0, 0.5)", "distance_to_the_next_conduction_band_eV": 0.02, "hole_mass_mₑ": 21, "hole_masses_by_direction_mₑ": {"at 8° from [110]": 12, "at 7° from [1−10]": 18, "normal to the ab plane": "over 50"}, "hole_mass_within_layers_mₑ": 21, "hole_density_of_states_mass_mₑ": 11, "effective_density_of_valence_states_at_300_K_per_cm3": 9.6e+20, "valence_top_at": "zone-boundary point k = (0, 0.5, 0.5)", "distance_to_the_next_valence_band_eV": 0.05}, "structure": {"cell": {"a": 7.528, "b": 7.725, "c": 9.6, "alpha": 82.01, "beta": 83.66, "gamma": 70.46}, "sites": [["Cd", "2i", 0.2162, 0.365, 0.1067], ["C", "2i", -0.0067, 0.7662, 0.4578], ["C", "2i", 0.0818, 0.9493, 0.0451], ["C", "2i", 0.1079, 0.6949, 0.6669], ["C", "2i", 0.1239, 0.7436, 0.0661], ["C", "2i", 0.1408, 0.2655, 0.4437], ["C", "2i", 0.3311, 0.7552, 0.4676], ["C", "2i", 0.4729, 0.5693, 0.4351], ["O", "2i", 0.013, 0.6713, 0.0265], ["O", "2i", 0.2705, 0.6437, 0.1273], ["O", "2i", 0.3291, 0.0734, 0.7533], ["O", "2i", 0.3694, 0.3584, 0.8921], ["O", "2i", 0.3995, 0.0353, 0.1541], ["O", "2i", 0.4686, 0.7757, 0.7907], ["N", "2i", 0.0674, 0.3106, 0.3135], ["N", "2i", 0.1496, 0.741, 0.5296], ["N", "2i", 0.4647, 0.9389, 0.796], ["H", "2i", 0.0092, 0.1954, 0.6542], ["H", "2i", 0.0547, 0.9979, 0.1498], ["H", "2i", 0.2062, 0.6669, 0.7474], ["H", "2i", 0.2105, 0.9772, 0.0015], ["H", "2i", 0.2833, 0.258, 0.4576], ["H", "2i", 0.3033, 0.85, 0.371], ["H", "2i", 0.3842, 0.8175, 0.5422], ["H", "2i", 0.3567, 0.2614, 0.8424], ["H", "2i", 0.4169, 0.5127, 0.3582], ["H", "2i", 0.4021, 0.402, 0.6178], ["H", "2i", 0.5057, 0.341, 0.8872]], "relaxed_in": "r²SCAN+rVV10", "starting_structure": "a measured one from the Crystallography Open Database"}, "ground_state": {"method": "r²SCAN+rVV10", "program": "dft", "energy_above_hull_meV_per_atom": 285, "magnetic_order": "none"}, "notes_on_the_results": {"notes": ["Electrons, whose edge lies at the zone-boundary point k = (0, 0, 0.5): 13.0 mₑ at 6° from b, 47.0 at 5° from the normal to the bc plane and 160 at 6° from the normal to the ab plane, with a harmonic mean of 28.7. Within the layers the mass runs from 13.1 mₑ along b to 81 at 5° from [10−1], with a harmonic mean of 22.6, or 20.8 with the heavier counted as 50. Their density-of-states mass, with all bands and valleys, is 12.5 mₑ. At the edge's own wavevector, the next band lies 0.10 eV higher. Among the states within 0.1 eV of the edge, that vertical distance falls to about 0.02 eV.", "Holes, whose edge lies at the zone-boundary point k = (0, 0.5, 0.5): 11.8 mₑ at 8° from [110], 18.3 at 7° from [1−10] and 270 normal to the ab plane, with a harmonic mean of 21.0. Within the layers the mass runs from 13.9 mₑ at 9° from b to 44.4 at 15° from [10−1], with a harmonic mean of 21.2. Their density-of-states mass, with all bands and valleys, is 11.4 mₑ. At the edge's own wavevector, the next band lies 0.25 eV lower. Among the states within 0.1 eV of the edge, that vertical distance falls to about 0.05 eV.", "The remaining notes are on the crystal's structure and ground state.", "Its volume ends 6% smaller than in the measured structure from which it began. The calculation leaves out thermal and zero-point expansion."], "on_the_method": {"known_error": "We have no test on bands as narrow as its electrons' and holes', whose masses depend strongly on the functional, and whose real carriers often hop as small polarons."}}, "run_times": {"this_property": ["r²SCAN+rVV10 single point with band energies, 4 runs (56 atoms, 3×3×3 k-mesh): from 16 s (bands at 61 k-points) to 66 s (bands at 320 k-points) on 16 vCPUs (AMD EPYC), summing to 2.7 min.", "BoltzTraP2, band interpolation and Boltzmann transport (56 atoms, 6 bands, 127 irreducible k-points): 3 s on 4 vCPUs (Intel Xeon).", "Together these used 44 vCPU-minutes."]}}